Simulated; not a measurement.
{"property": "segregation of a dopant, solute or vacancy to a planar fault", "host": "Cu", "host_structure": "fcc", "fault": "intrinsic stacking fault on (1 1 1)", "guest": "P on a site of Cu", "series": ["Guests on sites of Cu at the intrinsic stacking fault on (1 1 1) in fcc Cu"], "definition": "A segregation energy is that of the cell with the guest at a site, less that with it at the reference, 11.4 Å from the fault's middle. A negative one means that the fault binds the guest.", "method": "r²SCAN, with plane waves and PAW, in a fixed periodic cell of 132 sites, in which the faults lie 23 Å apart and the guest 8.8 Å from its images. The learned potential PET-MAD, which knows no charge, relaxed 15 starts, with the guest or its neighbours pushed off each site. r²SCAN relaxed every atom, from each ideal site, keeping each start's symmetry. The plane waves faded out smoothly about a cutoff of 450 eV, with Gaussian smearing of 0.2 eV, and energies are taken to zero width. It was relaxed on 4×4×1 k-points, and its energy is on 7×7×2. The DFT code's search for lower electronic states ran on each final structure, on the coarser mesh, and included magnetic ones. PBEsol and RPBE repeated the main sites as single points on r²SCAN's structures, at 360 and 360 eV. The structures were scaled by 0.997 for PBEsol and 1.027 for RPBE, which brings the pure host to that functional's own volume. There is no spin–orbit coupling, and no vibration or temperature. Neighbours are listed out to 3.08 Å, or to 1.22 times the nearest one's distance if that is more.", "known_errors": "No segregation energy has been checked directly. The changes that they imply in an intrinsic fault's energy missed their check against four measured alloys of Cu and Ag, with 5 to 10% of solute: all fell, as measured, but the median error was 75% (8 mJ/m²), and the three of Cu fell too far. Wider or longer cells, or denser k-meshes, moved the energies of ten substitutional solutes in nonmagnetic elemental metals by 0.005 eV (5%) on average, and at most by 0.02. Larger cells weren't tried in compounds. A search with three times the starts and no symmetry changed one of 13 cases drawn at random, none of them an interstitial, by over 0.01 eV. That was Ni in TiN, by 0.06, which can leave its site in several directions. A metal's expansion is an estimate, corrected by the finer mesh's stress and a guessed stiffness, and can differ by 0.05 Å from its relaxed structure's.", "segregation_energy_on_the_site_nearest_the_fault's_middle_eV": {"r2SCAN": -0.138, "PBEsol": -0.138, "RPBE": -0.101}, "agreement": "The methods agree on the sign. They span 0.037, or 29% of their mean size.", "sites": [{"height_ang": -1.04, "segregation_energy_eV": {"r2SCAN": -0.138, "PBEsol": -0.138, "RPBE": -0.101}, "r2SCAN": {"without_the_guest": {"stacking": "hexagonal", "neighbours_ang": "9 Cu at 2.529, 3 Cu at 2.535", "bader_charge_e": 0.0}, "neighbours_ang": "3 Cu at 2.521, 6 Cu at 2.529, 3 Cu at 2.534", "move_off_the_site_ang": 0.01, "bader_charge_e": -0.58, "segregation_on_the_coarser_mesh_eV": -0.121}}, {"height_ang": -3.1, "segregation_energy_eV": {"r2SCAN": -0.059, "PBEsol": -0.061, "RPBE": -0.042}, "r2SCAN": {"without_the_guest": {"stacking": "cubic", "neighbours_ang": "12 Cu at 2.528", "bader_charge_e": 0.0}, "neighbours_ang": "3 Cu at 2.519, 6 Cu at 2.526, 3 Cu at 2.541", "move_off_the_site_ang": 0.02, "bader_charge_e": -0.57, "segregation_on_the_coarser_mesh_eV": -0.061}}, {"height_ang": -5.17, "segregation_energy_eV": {"r2SCAN": -0.005}, "r2SCAN": {"without_the_guest": {"stacking": "cubic", "neighbours_ang": "12 Cu at 2.528", "bader_charge_e": 0.0}, "neighbours_ang": "9 Cu at 2.527, 3 Cu at 2.532", "move_off_the_site_ang": 0.0, "bader_charge_e": -0.57, "segregation_on_the_coarser_mesh_eV": -0.022}}, {"height_ang": -9.3, "segregation_energy_eV": {"r2SCAN": 0.002}, "r2SCAN": {"without_the_guest": {"stacking": "cubic", "neighbours_ang": "12 Cu at 2.528", "bader_charge_e": 0.0}, "neighbours_ang": "12 Cu at 2.528", "move_off_the_site_ang": 0.0, "bader_charge_e": -0.57, "segregation_on_the_coarser_mesh_eV": 0.001}}, {"height_ang": 11.36, "role": "the reference", "stands_at_eV": 0.0, "r2SCAN": {"without_the_guest": {"stacking": "cubic", "neighbours_ang": "12 Cu at 2.528", "bader_charge_e": 0.0}, "neighbours_ang": "12 Cu at 2.528", "move_off_the_site_ang": 0.0, "bader_charge_e": -0.57}}], "change_in_the_fault's_energy_for_each_percent_of_those_sites_mJ_per_m2": {"about": "It's an estimate for dilute guests spread at random, with no segregation. One part sums the energies on the 6 atomic planes of Cu nearest the fault, and is uncertain by about 0.9, from the reference alone. The other is from the fault's own stress, as each per cent changes the lattice by +0.038%, taken as alike along all axes.", "r2SCAN": -11.5, "its_parts": {"from_the_sites": -11.7, "from_the_lattice": 0.1}}, "relaxation_volume_at_the_reference_from_the_cell's_pressure_r2SCAN_ang3": 1.3, "clean_fault_r2SCAN": {"energy_mJ_per_m2": 50.4, "expansion_along_the_normal_ang": 0.01, "volume_for_each_site_ang3": 11.43}, "perfect_crystal_r2SCAN": {"space_group": "Fm-3m (225)", "unstrained_cell_to_which_the_indices_refer": {"a_ang": 3.576, "b_ang": 3.576, "c_ang": 3.576, "alpha": 90.0, "beta": 90.0, "gamma": 90.0}, "bulk_modulus_at_fixed_shape_and_sites_GPa": 162}, "structures_r2SCAN": {"about": "The atoms are those nearest the guest, in Å from it, with z along the fault's normal.", "cell_ang": [[7.585, -4.379, 0.0], [0.0, 8.759, 0.0], [0.0, 0.0, 22.719]], "at_a_height_of_-1.04_ang": ["P 0.000 0.000 0.000", "Cu 1.264 0.730 2.056", "Cu 0.000 -1.459 2.056", "Cu -1.264 0.730 2.056", "Cu 1.259 2.193 -0.013", "Cu 2.528 -0.006 -0.013", "Cu -1.269 -2.187 -0.013", "Cu 1.269 -2.187 -0.013", "Cu -2.528 -0.006 -0.013", "Cu -1.259 2.193 -0.013", "Cu 1.262 0.729 -2.074", "Cu 0.000 -1.457 -2.074", "Cu -1.262 0.729 -2.074", "Cu -2.545 -1.470 2.077", "Cu 2.545 -1.470 2.077", "Cu 0.000 2.939 2.077", "Cu -2.548 -1.471 -2.097", "Cu 2.548 -1.471 -2.097", "Cu 0.000 2.942 -2.097", "Cu 0.000 0.000 4.129", "Cu 3.787 2.186 -0.014", "Cu 0.000 -4.372 -0.014", "Cu -3.786 2.186 -0.014", "Cu 2.524 2.919 2.065", "Cu 3.790 0.727 2.065", "Cu -1.266 -3.646 2.065", "Cu 1.266 -3.646 2.065", "Cu -3.790 0.727 2.065", "Cu -2.524 2.919 2.065", "Cu 2.520 2.919 -2.087"], "at_the_reference": ["P 0.000 0.000 0.000", "Cu 1.263 2.188 0.000", "Cu 2.527 0.000 0.000", "Cu -1.263 -2.188 0.000", "Cu 1.263 -2.188 0.000", "Cu -2.527 0.000 0.000", "Cu -1.263 2.188 0.000", "Cu 1.262 0.729 -2.067", "Cu -1.262 -0.729 2.067", "Cu 1.262 -0.729 2.067", "Cu 0.000 -1.458 -2.067", "Cu 0.000 1.458 2.067", "Cu -1.262 0.729 -2.067", "Cu 2.547 1.470 2.085", "Cu -2.547 -1.470 -2.085", "Cu 0.000 -2.941 2.085", "Cu 2.547 -1.470 -2.085", "Cu -2.547 1.470 2.085", "Cu 0.000 2.941 -2.085", "Cu -3.788 -0.724 2.068", "Cu 2.521 2.918 -2.068", "Cu -2.521 -2.918 2.068", "Cu 3.788 0.724 -2.068", "Cu -1.267 -3.642 -2.068", "Cu 2.521 -2.918 2.068", "Cu 1.267 -3.642 -2.068", "Cu 3.788 -0.724 2.068", "Cu -3.788 0.724 -2.068", "Cu -1.267 3.642 2.068", "Cu -2.521 2.918 -2.068"]}, "run_times": ["r²SCAN relaxation of the perfect crystal, in the DFT code (1 atoms): 12 s on 8 vCPUs (AMD EPYC).", "r²SCAN relaxation of a fault, with single points of it and of the perfect crystal, in the DFT code (11 atoms): 221 s on 16 vCPUs (AMD EPYC).", "a search of a guest's sites and forms on the learned potential PET-MAD (132 atoms): 71 s on 16 vCPUs (AMD EPYC).", "r²SCAN runs of the wide cell without a guest, in the DFT code, 2 runs (132 atoms): 40 to 160 s each on 16 vCPUs (AMD EPYC).", "r²SCAN relaxation and single point of a guest at one site, in the DFT code, 5 runs (132 atoms): 833 to 950 s each on 16 vCPUs (AMD EPYC).", "PBEsol search for the perfect crystal's volume, in the DFT code (1 atoms): 4 s on 8 vCPUs (AMD EPYC).", "PBEsol single points on r²SCAN's structures, in the DFT code, 3 runs (132 atoms): 269 to 620 s each on 16 vCPUs (AMD EPYC).", "RPBE search for the perfect crystal's volume, in the DFT code (1 atoms): 6 s on 8 vCPUs (AMD EPYC).", "RPBE single points on r²SCAN's structures, in the DFT code, 3 runs (132 atoms): 265 to 450 s each on 16 vCPUs (AMD EPYC)."]}